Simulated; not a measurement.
{"what": "The passage of one Sn atom through graphene with a divacancy whose 4 rim atoms each carry one H.", "series": ["Metals through graphene with a divacancy whose 4 rim atoms each carry one H (the metal changes)", "Sn through openings in graphene (the opening changes)"], "method": "Plane-wave PAW DFT in our DFT code, with a smooth cutoff about 510 eV, Gaussian smearing of 0.05 eV, a dipole correction and a search for lower electronic states at each minimum and top. Structures, and every value that names no other method, are from r²SCAN+rVV10 on a shifted 2×2 k-mesh, at its own lattice constant. The values of HSE06+rVV10, rev-vdW-DF2, RPBE are single points at those structures, and not their own minima or saddles. HSE06's rVV10 has our DFT code's own fitted damping. RPBE has no dispersion. Each value under energies includes the change that r²SCAN+rVV10 gave on a shifted 4×4 k-mesh. The periodic cell is neutral, with one guest, and the sheet free-standing, with no substrate, metal film or field. Energies are static, with no zero-point or thermal terms, and with collinear spin and no spin–orbit coupling.", "search": "The learned potential PET-MAD-S 1.6 proposed the structures: it dropped the atom on up to ten spots of each face (or of one, where they're alike) and put it at 16 random places in the sheet, all within 2.5 Å of the defect's middle, and relaxed 5 ways through, of which 1 had its minima relaxed in DFT. The minima and tops given here were then relaxed in r²SCAN+rVV10, with every atom free and the cell fixed, the tops by a climbing elastic band. The atom was also dropped into the widest channel in r²SCAN+rVV10 itself. The path is the lowest over all those hops, which may be joined through copies by symmetry. Hops that looked far lower than the highest weren't climbed. No path was tried on which the atom stays behind in place of one of the sheet's, so a lower route may exist. The landings and the path were chosen on the coarser k-mesh. In choosing the deepest minimum, one more within 0.15 eV of the lowest was also compared on the finer one.", "lab_check": "The barriers are unchecked, as we found no measured one for a metal's passage through a known opening. Against related measurements, mostly on supported sheets or bulk crystals, r²SCAN+rVV10 missed two of our marks. Taking a top under the free atom's energy plus 0.3 eV as passable, it gave 4 of 5 reported outcomes (3 of them inferred with DFT's help), but not the only one that was blocked, Au at bilayer silica. For K on graphene it gave a binding 46% (0.46 eV) stronger, and a height just over 7% lower, than those on graphite, against marks of 25% and 7%. It met our marks on 6 bond lengths in graphene's holes (1.2% off on average; 4 are EXAFS fits of N-doped carbon powders) and on adatoms' sites and magnetism (5 of 6 right, but not Co's site).", "known_errors": "The search can miss a lower path or minimum. A second one, with other random starts and twice the effort, moved 5 of 58 random cases' barriers by over 0.1 eV: one down by 0.4 eV (53%), and four up by 8 to 14%. Another learned potential led DFT to a barrier over 0.1 eV lower in 2 of 27 (by 4 to 5%), and to such a deeper minimum in 1 of 28 (by 7% of its binding). Cells about twice as large moved 10 barriers by 0.05 eV on average (1.5% of their mean, but 45% of the smallest), and their binding energies by up to 7%, though the cases that depend most on the k-mesh weren't among them. In 4 cases VASP, on the same structures, differed by up to 0.02 eV in the barrier (at most 8%) and up to 0.13 eV in the binding energy (29% of that one).", "definitions": "A minimum counts if the guest has pulled none of the sheet's atoms from its place and lies within 3.3 Å of the defect's axis, or else only where no other was found. A landing is the lowest such one that an atom dropped from that side relaxed into, which can lie within the sheet, or at which the proposed paths stopped at over 0.5 Å from the middle on that side, if the way from there has the same top. A barrier is the path's top over that landing, so it leaves out the energy to get away again afterwards. The binding energy is the free atom's and the empty sheet's, less that of the deepest minimum that counts, which needn't lie on the path. A height is over the sheet's middle plane, as that lies about the atom. The solid metal is β-Sn.", "empty_sheet": {"cell": "C70H4", "unstrained_lattice_constant_A": 2.455, "faces_are_alike": true, "widest_straight_channel_radius_to_the_nuclei_A": 1.35, "buckling_A": 1.16, "cell_moment_muB": {"r²SCAN+rVV10": 0.0, "HSE06+rVV10": 0.0, "rev-vdW-DF2": 0.0, "RPBE": 0.0}, "work_function_of_the_upper_face_eV": 4.27, "about": "This is the lowest form that was found from starts near the plain cut. One whose atoms have hopped to other sites could be lower.", "largest_move_as_the_opening_relaxed_A": 1.48}, "free_atom_moment_muB": {"r²SCAN+rVV10": 2.0, "HSE06+rVV10": 2.0, "rev-vdW-DF2": 2.0, "RPBE": 2.0}, "energies": {"barrier_from_above_eV": {"r²SCAN+rVV10": 2.89, "HSE06+rVV10": 2.9, "rev-vdW-DF2": 2.82, "RPBE": 2.57}, "binding_energy_eV": {"r²SCAN+rVV10": 1.16, "HSE06+rVV10": 1.31, "rev-vdW-DF2": 1.2, "RPBE": 0.41}, "top_over_the_free_atom_eV": {"r²SCAN+rVV10": 1.73, "HSE06+rVV10": 1.59, "rev-vdW-DF2": 1.62, "RPBE": 2.16}, "deepest_minimum_over_the_solid_metal_eV": {"r²SCAN+rVV10": 2.23}, "top_over_the_solid_metal_eV": {"r²SCAN+rVV10": 5.12}, "deepest_minimum_over_an_adatom_on_the_perfect_sheet_eV": {"r²SCAN+rVV10": -0.7, "HSE06+rVV10": -0.85, "rev-vdW-DF2": -0.73, "RPBE": -0.44}, "top_over_an_adatom_on_the_perfect_sheet_eV": {"r²SCAN+rVV10": 2.19, "HSE06+rVV10": 2.04, "rev-vdW-DF2": 2.09, "RPBE": 2.13}}, "agreement": {"barrier_from_above": "The 4 functionals span 0.33 eV (11% of r²SCAN+rVV10's value), and agree on the sign.", "binding_energy": "The 4 functionals span 0.90 eV (78% of r²SCAN+rVV10's value), and agree on the sign.", "top_over_the_free_atom": "The 4 functionals span 0.57 eV (33% of r²SCAN+rVV10's value), and agree on the sign."}, "rates": {"about": "log₁₀ of the passages a second of an atom at the upper landing, by Arrhenius's law with an assumed, and not calculated, attempt frequency of 10¹³ per second. It leaves out getting away on the far side, and the atom's leaving by easier ways.", "at_100_C": {"r²SCAN+rVV10": -26.0, "HSE06+rVV10": -26.2, "rev-vdW-DF2": -25.1, "RPBE": -21.7, "spread_in_decades": 4.5}, "at_400_C": {"r²SCAN+rVV10": -8.6, "HSE06+rVV10": -8.7, "rev-vdW-DF2": -8.1, "RPBE": -6.2, "spread_in_decades": 2.5}}, "landing_from_above": {"height_A": 2.02, "nearest_neighbours_A": {"C": [2.41, 2.41, 2.44, 2.44]}, "guest_hirshfeld_moment_muB": 0.0, "guest_bader_charge_e": 0.74, "largest_move_of_a_sheet_atom_A": 0.44, "cell_moment_muB": {"r²SCAN+rVV10": 0.0, "HSE06+rVV10": 0.0, "rev-vdW-DF2": 0.0, "RPBE": 0.0}, "work_function_of_the_upper_face_eV": 3.97}, "top_of_the_path": {"height_A": 0.01, "nearest_neighbours_A": {"C": [2.2, 2.2, 2.2, 2.2]}, "guest_hirshfeld_moment_muB": 0.0, "guest_bader_charge_e": 1.55, "largest_move_of_a_sheet_atom_A": 1.36, "cell_moment_muB": {"r²SCAN+rVV10": 0.0, "HSE06+rVV10": 0.0, "rev-vdW-DF2": 0.0, "RPBE": 0.0}, "work_function_of_the_upper_face_eV": 3.98, "energy_of_bending_the_sheet_alone_eV": 6.31}, "path": {"about": "From above to below, in r²SCAN+rVV10, without the finer mesh. Energies count from the landing from above, and the images' include the smearing's entropy.", "steps": [{"minimum_eV": 0.0, "height_A": 2.02, "nearest_neighbours_A": {"C": [2.41, 2.41, 2.44, 2.44]}}, {"hop": "climbed", "top_eV": 1.58, "images_height_A": [2.02, 1.95, 2.0, 1.9, 1.65], "images_eV": [0.0, 0.43, 1.58, 1.14, 0.87], "images_cell_moment_muB": [0, 0, 0, 0, 0]}, {"minimum_eV": 0.87, "height_A": 1.65, "nearest_neighbours_A": {"C": [2.26, 2.27]}}, {"hop": "climbed", "top_eV": 2.85, "images_height_A": [1.65, 1.58, 0.66, 0.01, -0.68, -1.58, -1.65], "images_eV": [0.87, 1.03, 2.6, 2.85, 2.6, 1.03, 0.87], "images_cell_moment_muB": [0, 0, 0, 0, 0, 0, 0]}, {"minimum_eV": 0.87, "height_A": -1.65, "nearest_neighbours_A": {"C": [2.26, 2.27]}}, {"hop": "a copy of another by symmetry", "top_eV": 1.58, "images_height_A": [-1.65, -1.9, -2.0, -1.95, -2.02], "images_eV": [0.87, 1.14, 1.58, 0.43, 0.0], "images_cell_moment_muB": [0, 0, 0, 0, 0]}, {"minimum_eV": 0.0, "height_A": -2.02, "nearest_neighbours_A": {"C": [2.41, 2.41, 2.44, 2.44]}}], "crosses_this_far_from_the_axis_A": 0.0}, "structures": {"about": "Cartesian positions in Å, from r²SCAN+rVV10, of the guest and of 24 of the sheet's atoms about its way.", "cell": [[14.728, 0.0, 0.0], [-7.364, 12.755, 0.0], [0.0, 0.0, 14.0]], "empty": ["C -1.83 2.49 0.25", "C -0.61 1.87 0.58", "C 1.84 -3.91 -0.16", "C 0.61 -1.87 -0.58", "C 1.83 -2.49 -0.25", "C 1.92 0.40 0.58", "C 3.07 -0.34 0.25", "C 0.61 2.52 0.52", "C 1.87 1.79 0.52", "C 0.62 3.92 0.30", "C 3.05 -1.76 0.00", "C 3.08 2.50 0.30", "C -4.30 -0.36 -0.16", "C -3.08 -2.50 -0.30", "C -3.07 0.34 -0.25", "C -1.92 -0.40 -0.58", "C -3.05 1.76 0.00", "C -0.62 -3.92 -0.30", "C -1.87 -1.79 -0.52", "C -0.61 -2.52 -0.52", "H -1.04 0.14 -0.86", "H -0.64 0.83 0.86", "H 1.04 -0.14 0.86", "H 0.64 -0.83 -0.86"], "landing_from_above": ["Sn -0.91 -1.57 1.79", "C -1.81 2.50 0.36", "C -0.58 1.92 0.67", "C 1.83 -3.90 -0.09", "C 0.55 -1.82 -0.15", "C 1.82 -2.48 0.00", "C 1.95 0.46 0.67", "C 3.07 -0.32 0.36", "C 0.64 2.56 0.55", "C 1.90 1.84 0.55", "C 0.63 3.94 0.26", "C 3.03 -1.76 0.18", "C 3.10 2.52 0.26", "C -4.29 -0.37 -0.09", "C -3.12 -2.53 -0.38", "C -3.06 0.33 0.00", "C -1.85 -0.43 -0.15", "C -3.04 1.74 0.18", "C -0.63 -3.97 -0.38", "C -1.89 -1.84 -0.39", "C -0.65 -2.56 -0.39", "H -1.01 0.11 -0.55", "H -0.56 0.90 0.99", "H 1.06 -0.04 0.99", "H 0.60 -0.82 -0.55"], "top_of_the_path": ["Sn 0.00 0.00 0.01", "C -1.85 2.49 0.34", "C -0.65 1.87 0.97", "C 1.84 -3.89 -0.25", "C 0.64 -1.86 -0.96", "C 1.84 -2.49 -0.34", "C 1.94 0.37 0.97", "C 3.08 -0.35 0.35", "C 0.66 2.55 0.78", "C 1.88 1.84 0.78", "C 0.63 3.94 0.47", "C 3.03 -1.75 0.00", "C 3.09 2.52 0.47", "C -4.29 -0.35 -0.25", "C -3.09 -2.52 -0.47", "C -3.08 0.35 -0.34", "C -1.94 -0.37 -0.96", "C -3.03 1.75 0.00", "C -0.63 -3.94 -0.47", "C -1.88 -1.84 -0.78", "C -0.66 -2.55 -0.78", "H -1.75 -0.02 -1.98", "H -0.85 1.54 1.99", "H 1.76 0.03 1.99", "H 0.85 -1.52 -1.98"]}, "run_times": ["relaxation with r²SCAN+rVV10 in our DFT code (2 atoms): 4 s on 8 vCPUs (AMD EPYC).", "starting structures, relaxed by the learned potential PET-MAD-S 1.6 (74 atoms): 76 s on 4 vCPUs (AMD EPYC).", "r²SCAN+rVV10 relaxations in our DFT code, with searches for lower electronic states, 19 runs (74 to 75 atoms): 94 to 300 s each on 16 vCPUs (AMD EPYC).", "a search for resting places and paths, by the learned potential PET-MAD-S 1.6 (75 atoms): 1,337 s on 8 vCPUs (Intel Xeon).", "r²SCAN+rVV10 climbing elastic band in our DFT code, with a search for lower electronic states at its top, 2 runs (75 atoms): 333 to 563 s each on 16 vCPUs (AMD EPYC).", "single points in our DFT code, with searches for lower electronic states, by r²SCAN+rVV10, rev-vdW-DF2, RPBE, 5 runs (1 to 75 atoms): 323 to 669 s each on 16 vCPUs (AMD EPYC, AMD EPYC 9755, Intel Xeon).", "HSE06+rVV10 single point in our DFT code, started from r²SCAN+rVV10's, with searches for lower electronic states, 4 runs (1 to 75 atoms): 29 to 33 s each on one H200.", "single points in our DFT code, with searches for lower electronic states, by r²SCAN+rVV10 (74 atoms): 133 s on 16 vCPUs (AMD EPYC).", "r²SCAN+rVV10 relaxation of the solid metal in our DFT code (2 atoms): 38 s on 8 vCPUs (AMD EPYC)."]}